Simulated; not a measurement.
{"formula": "CaNiZn", "space_group": "C2/m", "property": "Bader charges", "method": {"name": "r²SCAN, with Bader's analysis of the density", "program": "our DFT code", "known_error": "In our tests on over 100 crystals, our DFT code's and VASP's mean charges of an element differed by 0.01 e in the median, and by about 0.3 e at most, in perchlorates, where our DFT code's match a calculation with all the electrons."}, "notes": ["A Bader charge is not an oxidation state: in a salt it's usually smaller, and in an alloy it also counts how the atoms share the space.", "Our own script averages the atoms' charges, and gives any maximum of the density on a bond between two like atoms of a non-metal or metalloid to those atoms.", "Electrons between the atoms, as in an electride, count as an atom's unless the density has a maximum there."], "values": {"mean_charges_e": {"Ca": 1.33, "Ni": -0.81, "Zn": -0.52}, "mean_basin_volumes_Å3": {"Ca": 14.8, "Ni": 20.1, "Zn": 23.2}}, "structure": {"cell": {"a": 11.184, "b": 4.07, "c": 5.332, "beta": 106.69}, "sites": [["Ca", "4i", 0.1158, 0, 0.3028], ["Ni", "4i", 0.2169, 0, 0.8841], ["Zn", "4i", 0.3985, 0, 0.2662]], "relaxed_in": "r²SCAN", "starting_structure": "a calculated one from the Alexandria database"}, "ground_state": {"method": "r²SCAN", "program": "our DFT code", "energy_above_hull_meV_per_atom": 16, "magnetic_order": "none"}, "run_times": {"this_property": ["Our DFT code, r²SCAN single point with Bader charges (6 atoms, 768 k-points): 21 s on 4 vCPUs (AMD EPYC)."]}}